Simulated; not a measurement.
{"formula": "In2O3", "space_group": "Pbcn", "property": "point defect", "of": {"defect": "Zr on In's site"}, "method": {"name": "HSE06 supercell at one k-point, with the atoms held where r²SCAN left them after a search in PBEsol, and corrected for its size", "program": "VASP 6.6.1, with our DFT code for the band gap and the permittivities, and pydefect 0.10.1 for the correction", "known_error": "Twenty donors' levels were 0.13 eV from measured ones on average, but the eight deeper than 0.1 eV were 0.3 off and the worst 1.2."}, "notes": ["Charges from +1 to −1 were calculated, in a supercell of 80 atoms whose images lie 11.0 Å apart. There, at one mean-value k-point, away from Γ, VASP relaxed ten defect structures with PBEsol, and then, with r²SCAN, the best at each charge that the defect held. A relaxation stops, often at its first step in the second functional, once it is predicted to gain under 4 meV more in the first or 8 meV in the second, and that gain is counted. One that runs out of steps may have up to 50 meV left. The size correction (after Kumagai and Oba) uses a static permittivity of 12.1 to 15.0 by axis.", "Only the nearest neighbours are listed, so longer bonds may be left out.", "The remaining notes are on the crystal's structure and ground state.", "The gap of an oxide of Zn, Cd, In or tetravalent Sn in r²SCAN is often half the real one."], "caution": "Some of these results are doubtful; see the notes after them.", "values": {"host_band_gap_eV": 2.48, "stable_charges": [1, 0], "transition_levels": [{"charges": "+1/0", "above_valence_band_eV": 2.46, "below_conduction_band_eV": 0.01, "kind": "shallow donor"}]}, "structure": {"cell": {"a": 7.974, "b": 5.516, "c": 5.611}, "sites": [["In", "8d", 0.1146, 0.2475, 0.0288], ["O", "4c", 0, 0.9573, 0.25], ["O", "8d", 0.1508, 0.3903, 0.3955]], "relaxed_in": "r²SCAN", "starting_structure": "a calculated one from the Materials Project"}, "ground_state": {"method": "r²SCAN", "program": "our DFT code", "energy_above_hull_meV_per_atom": 39, "magnetic_order": "none"}, "notes_on_the_results": {"notes": ["VASP then ran HSE06 on two of the defect's structures and on the perfect cell, with the atoms held. Those are the states that were stable in r²SCAN or might become so, with any other spin that lay lowest in PBEsol but that neither of the two could hold, and the hybrid hasn't tested any other charge. The valence-band top is the perfect cell's highest level, moved by r²SCAN's step from its k-point to the true top, and the gap of 2.5 eV is HSE06's by our DFT code.", "As the Fermi level rises through the gap, the defect's charge goes from +1 to 0. (+1/0) is shallow: no deeper state of its electron was found, and a hydrogen-like model with a calculated band mass of 0.18 free-electron masses binds it by roughly 0.014 eV. No negative state was found to be stable in the gap.", "Counting from the valence-band top, the study from r²SCAN's energies, in the same gap, has (+1/0) shallow, about 0.014 eV from the conduction-band bottom by a hydrogen-like model.", "At a charge of +1, it has 6 O at 2.07 to 2.26 Å, where In had 6 O at 2.14 to 2.30 Å.", "In HSE06 some of the charge is in a band at a charge of 0, so that state is left out.", "Where Zr has a partly filled d or f shell, its levels are less sure, since its structures and spins come from semilocal functionals, and a hybrid too can misplace such a shell. At a charge of −1 the extra electrons spread widely from each of the search's usual starting structures that settled in PBEsol, whose conduction band lies too low. So four distorted starting structures were relaxed again at a k-point where that band lies 1.04 eV higher. None gave a settled structure with those electrons localised in the gap. A DX centre isn't ruled out.", "These further numbers aren't settled. A state at a charge of 0 isn't counted, since some of the charge is in a band. If it is counted, then by HSE06's own states, at +1 and 0, (+1/0) lies 0.83 eV inside the conduction band. The energy of so spread an electron depends on the cell. At its one k-point, the perfect crystal's lowest empty level lies 1.04 eV above the conduction-band bottom, and the electron gains up to 0.13 eV by exchange with itself.", "A shallow level's depth isn't the hybrid's own, since the model takes its mass and permittivity from the study in r²SCAN. HSE06 often makes so wide a gap too narrow, by a few tenths of an eV or, in the widest, by over 2 eV, so levels may lie further from one edge or both than is given, and one just inside the true gap may be missed.", "The remaining notes are on the crystal's structure and ground state.", "The crystal lies 39 meV per atom above another structure of this formula, a measured one (COD 2310009) in space group Ia-3."]}, "run_times": {"this_property": ["Our DFT code, r²SCAN single point (20 atoms, 36 k-points): 10 s on 4 vCPUs (AMD EPYC).", "Our DFT code, HSE06 single point with band energies (20 atoms, 32 k-points, bands at 2 k-points): 2.6 min on 16 vCPUs (Intel Xeon).", "Our DFT code, r²SCAN single point with band energies (20 atoms, 90 k-points, bands at 4 k-points): 10 s on 4 vCPUs (AMD EPYC).", "Our DFT code, r²SCAN DFPT Γ-point phonons, permittivity and Born charges with their ground state (20 atoms, 72 k-points, further k-points of its own for the field's response): 2.3 min on 16 vCPUs (AMD EPYC).", "pydefect, finite-size charge corrections, 10 runs: 2 s each on 4 vCPUs, summing to 20 s.", "Its runs, timed or not, include those on the perfect crystal, and the semilocal search for the defect's structures."]}}